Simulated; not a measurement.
{"material": "amorphous SiO₂/largely crystalline HfO₂ with an oxide layer of Ba, at 10.9×10¹⁴ cations/cm²", "family": "thinner and thicker dipole layers between amorphous silica and largely crystalline hafnia", "design": {"dopant": "Ba", "codopant": null, "share": 50, "cations": 12}, "added_cations_1e14_per_cm2": {"Ba": 10.88}, "method": "Learned potentials made this structure. NEP89 quenched the two films, and PET-MAD relaxed them, and then, with every mass set to 25 u, melted the middle of the stack at 5000 K, held it at 3200 K for 4.5 ps, cooled it to 1400 K in 9 ps and then to 100 K, and relaxed it. r²SCAN at 500 eV (PAW, Γ point, dipole correction) then relaxed it for up to 12 steps, towards 0.12 eV/Å. Atoms tagged 0 stayed where the potentials put them, and those tagged 2 moved as one body. The undoped stacks' and crystalline oxides' values were calculated beforehand in the DFT code, with the same PAW files. A threshold shift is the vacuum step of a blank, which is the same stack with a layer of HfO₂, less this stack's. The blank's layer has as many cations as this one. What HSE06 adds to the blank is taken from a blank with eight. No cell was tested for whether bonds still join the silica to the hafnia.", "check_against_measurements": "At this dose the method failed its check. With La, Al and Y, mean shifts from the blank were 0.37 V off, where predicting no shift gives 0.29, though the three came out in the measured order. From the stack with no layer, which wasn't the check's zero, they were 0.20 V off. The measured values were interpolated or scaled from other doses, and the other elements and quantities are unchecked at this one. No measured shift was compared for Ba.", "limits": "There is no silicon channel, gate metal or fixed charge, and the layer was put at the interface by hand. The potentials have no explicit long-range electrostatics. PET-MAD's energies favour large dipoles more than r²SCAN's do, so it probably exaggerates differences between layers. The slab's free faces can set its gap. The melt's height is fixed by an assumed volume for each oxide, which the added thickness mostly repeats.", "note": "This is one small glass. Its step scatters from glass to glass by 0.6 to 1.2 V, depending on the layer, so only the mean of many is a prediction. A state's shares are as the DFT code divides it among the atoms, and another division would give other shares.", "zero_of_the_shifts": "The blank only adds HfO₂ to HfO₂, which should shift nothing, yet its vacuum step lies 0.41 ± 0.05 V from that of the stack with no layer, for an unknown cause. So the zero of these shifts is unsure by about that much, and those from the blank were mostly more negative than the measured ones.", "threshold_shift_of_all_cells_V": {"mean": -1.905, "standard_error": 0.092, "cells": 128, "mean_from_the_stack_with_no_layer": -1.495}, "r2SCAN": {"vacuum_step_hafnia_less_silica_eV": 0.821, "slab_gap_eV": 2.734, "highest_filled_state_shares": {"O": 0.88, "Si": 0.0, "Hf": 0.0, "Ba": 0.12}, "lowest_empty_state_shares": {"O": 0.69, "Si": 0.21, "Hf": 0.0, "Ba": 0.1}, "threshold_shift_V": -2.698, "largest_force_left_eV_per_angstrom": 0.114, "dopants": {"Ba": {"effective_coordination_number": 4.81, "oxygen_bond_angstrom": 2.653, "share_of_its_oxygens_on_Si": 0.38, "share_of_its_oxygens_on_Hf": 0.53}}, "Si_O_Si_bridges": 44, "oxygens_on_one_Si": 8, "O_O_bonds": 0}, "structure_from_the_learned_potentials": {"cell_angstrom": [10.5, 10.5, 31.0], "elements": "O O O O O O Si O O O O Si O Si O O O O O O Si Si O O O Si O O Si Si O O Si O O O Si Si O O O Si O Si O Si O O O O O Si Si Si O O Si Si O Si O Si O Si O O O Si O O O Si O O O Hf O O O Hf Hf Hf O O O Hf Hf O O O O O O O O O O O Hf O O Hf O Hf O Hf O O Hf Hf O O Hf O O Hf Hf Hf O O O O O Hf Hf Hf O O O O O O Hf O O O Hf Hf O O Hf Hf O O Ba Ba Ba O O O Ba Ba O O O O O Ba Ba Ba O O Ba O Ba Ba O Ba", "tags": "100011010110110101000100011010111101001101001011100110001101101100100010121122221211212212122221111112212112212121122112222121111212211211122212111111111111111111111111", "positions_angstrom": [[6.633, 4.318, 12.332], [0.661, 9.747, 8.002], [6.392, 0.08, 5.737], [7.056, 6.276, 7.626], [8.272, 2.551, 11.437], [8.848, 8.139, 12.321], [3.548, 4.322, 8.248], [1.869, 0.692, 15.612], [1.014, 5.761, 5.379], [1.362, 0.517, 13.068], [5.189, 0.561, 12.93], [2.032, 4.522, 5.678], [4.963, 7.788, 9.578], [5.95, 9.096, 9.59], [0.21, 8.219, 5.884], [8.779, 1.774, 9.155], [8.786, 9.761, 6.726], [3.58, 5.58, 9.275], [6.623, 9.384, 8.151], [3.448, 2.837, 8.896], [7.683, 5.137, 8.557], [4.798, 0.959, 11.447], [4.848, 4.446, 7.279], [6.923, 8.059, 5.801], [3.56, 4.6, 5.026], [10.093, 6.707, 9.324], [1.715, 5.202, 12.596], [0.083, 6.417, 7.79], [1.872, 9.623, 9.054], [8.781, 2.547, 7.751], [7.144, 8.596, 10.569], [0.908, 7.712, 12.715], [1.036, 1.473, 14.467], [3.161, 1.297, 11.324], [0.452, 0.403, 5.623], [0.339, 1.791, 11.007], [10.4, 6.648, 6.18], [6.131, 1.59, 6.304], [0.722, 6.293, 10.393], [9.639, 8.241, 9.704], [1.228, 3.154, 5.229], [9.944, 7.752, 13.559], [7.602, 1.926, 6.863], [0.953, 1.858, 6.19], [2.453, 8.107, 8.892], [5.069, 4.354, 5.672], [8.749, 5.837, 9.58], [5.204, 10.309, 10.325], [6.822, 4.212, 9.618], [2.431, 1.623, 6.799], [10.278, 2.245, 7.244], [1.617, 0.798, 11.51], [9.258, 1.498, 10.655], [3.51, 1.493, 7.991], [5.62, 2.829, 5.352], [5.017, 1.381, 7.457], [8.716, 8.855, 10.889], [6.808, 3.372, 11.08], [8.871, 6.285, 5.694], [3.478, 7.144, 9.693], [1.413, 9.955, 10.58], [7.275, 6.494, 6.035], [9.922, 8.978, 14.563], [1.578, 6.532, 11.79], [2.263, 4.556, 7.29], [8.531, 4.134, 7.619], [8.922, 10.466, 11.069], [10.399, 9.663, 6.556], [6.222, 5.468, 5.28], [3.064, 0.186, 8.8], [9.929, 1.686, 14.566], [7.186, 9.444, 6.616], [0.465, 1.412, 22.29], [4.039, 10.241, 25.962], [0.812, 9.003, 21.616], [9.449, 7.854, 21.823], [9.275, 2.594, 23.96], [7.535, 7.801, 25.916], [7.541, 10.244, 25.965], [5.786, 3.842, 25.544], [7.604, 5.55, 20.067], [7.538, 1.184, 24.44], [4.568, 6.495, 14.39], [6.253, 4.043, 19.951], [4.036, 2.548, 25.912], [0.312, 0.163, 20.553], [4.041, 6.428, 24.439], [9.288, 0.064, 24.151], [3.689, 8.844, 20.994], [4.036, 4.992, 25.97], [9.305, 4.163, 20.125], [2.281, 2.588, 23.959], [0.541, 4.988, 25.974], [9.283, 7.842, 23.959], [5.79, 0.065, 24.147], [0.526, 6.539, 22.323], [2.296, 1.06, 20.444], [0.535, 3.938, 22.154], [2.268, 2.702, 21.766], [7.558, 7.003, 22.172], [3.985, 3.8, 21.622], [5.791, 9.093, 25.537], [5.784, 2.592, 23.956], [4.265, 0.27, 20.624], [7.536, 4.993, 25.974], [9.22, 2.902, 21.851], [4.054, 6.648, 22.346], [0.531, 2.546, 25.915], [9.285, 3.843, 25.549], [5.648, 7.764, 21.719], [5.79, 5.312, 24.155], [4.006, 1.352, 22.347], [7.538, 6.432, 24.444], [4.303, 0.212, 18.614], [2.007, 6.565, 20.141], [2.292, 9.09, 25.537], [0.542, 6.426, 24.442], [7.508, 0.372, 20.529], [1.78, 3.736, 19.938], [2.297, 7.837, 23.952], [7.531, 2.55, 25.917], [4.045, 7.799, 25.91], [9.289, 5.316, 24.162], [2.313, 7.63, 21.811], [4.038, 1.179, 24.437], [0.499, 5.18, 20.589], [7.318, 0.178, 18.578], [9.481, 6.721, 20.193], [6.048, 9.656, 21.247], [0.546, 7.796, 25.909], [9.243, 1.549, 20.243], [2.29, 5.31, 24.152], [9.289, 9.095, 25.542], [0.622, 10.128, 18.711], [7.591, 4.138, 22.072], [0.539, 10.237, 25.968], [5.894, 10.241, 17.181], [5.856, 3.063, 21.79], [7.668, 5.493, 18.12], [2.286, 0.062, 24.148], [0.537, 1.178, 24.442], [2.287, 3.842, 25.545], [6.085, 1.348, 16.084], [5.791, 7.841, 23.952], [9.741, 8.42, 17.124], [4.01, 4.983, 19.24], [2.694, 8.54, 18.324], [9.544, 6.317, 14.128], [3.671, 3.865, 16.868], [5.815, 1.611, 20.373], [2.256, 1.909, 17.86], [7.547, 2.863, 18.001], [1.705, 2.932, 14.249], [3.054, 7.144, 11.268], [1.575, 7.562, 16.392], [8.961, 9.525, 20.898], [5.951, 6.842, 20.026], [9.978, 4.021, 13.14], [5.752, 6.628, 12.363], [4.395, 2.676, 14.651], [7.297, 9.126, 16.226], [4.58, 8.824, 16.62], [6.168, 6.843, 16.305], [7.581, 1.517, 22.301], [7.895, 0.128, 14.216], [2.787, 8.96, 14.624], [5.623, 2.278, 10.914], [2.332, 5.455, 15.242]]}, "structure_after_r2SCAN": {"cell_angstrom": [10.5, 10.5, 31.0], "elements": "O O O O O O Si O O O O Si O Si O O O O O O Si Si O O O Si O O Si Si O O Si O O O Si Si O O O Si O Si O Si O O O O O Si Si Si O O Si Si O Si O Si O Si O O O Si O O O Si O O O Hf O O O Hf Hf Hf O O O Hf Hf O O O O O O O O O O O Hf O O Hf O Hf O Hf O O Hf Hf O O Hf O O Hf Hf Hf O O O O O Hf Hf Hf O O O O O O Hf O O O Hf Hf O O Hf Hf O O Ba Ba Ba O O O Ba Ba O O O O O Ba Ba Ba O O Ba O Ba Ba O Ba", "tags": "100011010110110101000100011010111101001101001011100110001101101100100010121122221211212212122221111112212112212121122112222121111212211211122212111111111111111111111111", "positions_angstrom": [[6.487, 4.177, 12.338], [0.661, 9.747, 8.002], [6.392, 0.08, 5.737], [7.056, 6.276, 7.626], [8.296, 2.563, 11.43], [8.915, 8.116, 12.274], [3.548, 4.322, 8.248], [1.947, 0.554, 15.625], [1.014, 5.761, 5.379], [1.425, 0.535, 13.056], [5.189, 0.539, 12.886], [2.032, 4.522, 5.678], [5.017, 7.724, 9.529], [5.966, 9.054, 9.586], [0.21, 8.219, 5.884], [8.789, 1.778, 9.149], [8.786, 9.761, 6.726], [3.582, 5.575, 9.26], [6.623, 9.384, 8.151], [3.448, 2.837, 8.896], [7.683, 5.137, 8.557], [4.803, 0.914, 11.404], [4.848, 4.446, 7.279], [6.923, 8.059, 5.801], [3.56, 4.6, 5.026], [10.11, 6.693, 9.332], [1.839, 5.119, 12.516], [0.083, 6.417, 7.79], [1.881, 9.614, 9.056], [8.781, 2.547, 7.751], [7.188, 8.59, 10.54], [0.973, 7.63, 12.688], [1.174, 1.424, 14.521], [3.18, 1.298, 11.263], [0.452, 0.403, 5.623], [0.362, 1.786, 10.985], [10.4, 6.648, 6.18], [6.131, 1.59, 6.304], [0.754, 6.254, 10.369], [9.674, 8.236, 9.674], [1.228, 3.154, 5.229], [10.007, 7.683, 13.516], [7.602, 1.926, 6.863], [0.953, 1.858, 6.19], [2.486, 8.109, 8.871], [5.069, 4.354, 5.672], [8.754, 5.838, 9.574], [5.152, 10.214, 10.313], [6.831, 4.215, 9.629], [2.431, 1.623, 6.799], [10.278, 2.245, 7.244], [1.647, 0.794, 11.5], [9.277, 1.505, 10.651], [3.51, 1.493, 7.991], [5.62, 2.829, 5.352], [5.017, 1.381, 7.457], [8.758, 8.853, 10.868], [6.795, 3.307, 11.059], [8.871, 6.285, 5.694], [3.51, 7.141, 9.677], [1.423, 9.941, 10.578], [7.275, 6.494, 6.035], [10.015, 8.908, 14.508], [1.643, 6.472, 11.76], [2.263, 4.556, 7.29], [8.531, 4.134, 7.619], [8.952, 10.466, 11.039], [10.399, 9.663, 6.556], [6.222, 5.468, 5.28], [3.064, 0.186, 8.8], [10.069, 1.685, 14.59], [7.186, 9.444, 6.616], [0.781, 1.653, 22.073], [4.37, 10.487, 25.746], [1.14, 9.218, 21.379], [9.784, 8.073, 21.611], [9.606, 2.84, 23.744], [7.866, 8.047, 25.7], [7.872, 10.49, 25.748], [6.117, 4.088, 25.328], [7.939, 5.772, 19.856], [7.869, 1.43, 24.223], [4.676, 6.629, 14.237], [6.578, 4.272, 19.755], [4.368, 2.794, 25.695], [0.605, 0.397, 20.373], [4.372, 6.674, 24.222], [9.619, 0.31, 23.934], [4.005, 9.056, 20.746], [4.366, 5.237, 25.754], [9.632, 4.388, 19.904], [2.612, 2.834, 23.743], [0.872, 5.234, 25.758], [9.614, 8.088, 23.743], [6.121, 0.311, 23.931], [0.857, 6.762, 22.1], [2.612, 1.282, 20.238], [0.867, 4.172, 21.933], [2.592, 2.93, 21.55], [7.889, 7.22, 21.946], [4.307, 4.021, 21.409], [6.122, 9.339, 25.32], [6.115, 2.838, 23.74], [4.586, 0.484, 20.422], [7.867, 5.239, 25.758], [9.538, 3.137, 21.641], [4.389, 6.879, 22.121], [0.862, 2.792, 25.699], [9.616, 4.089, 25.333], [5.983, 7.983, 21.504], [6.121, 5.558, 23.938], [4.343, 1.586, 22.125], [7.869, 6.677, 24.228], [4.585, 0.424, 18.409], [2.335, 6.789, 19.927], [2.623, 9.336, 25.321], [0.873, 6.671, 24.226], [7.817, 0.578, 20.337], [2.103, 3.953, 19.706], [2.628, 8.083, 23.736], [7.862, 2.796, 25.701], [4.376, 8.045, 25.694], [9.62, 5.562, 23.946], [2.645, 7.853, 21.601], [4.369, 1.425, 24.221], [0.828, 5.402, 20.369], [7.595, 0.316, 18.39], [9.81, 6.963, 19.959], [6.355, 9.884, 21.075], [0.878, 8.042, 25.693], [9.524, 1.781, 20.024], [2.621, 5.556, 23.936], [9.62, 9.341, 25.326], [0.872, 10.386, 18.526], [7.919, 4.365, 21.861], [0.87, 10.483, 25.752], [6.137, 10.356, 17.031], [6.182, 3.27, 21.584], [8.006, 5.692, 17.909], [2.617, 0.308, 23.932], [0.868, 1.424, 24.225], [2.618, 4.088, 25.328], [6.371, 1.41, 15.865], [6.122, 8.087, 23.736], [9.909, 8.561, 17.117], [4.331, 5.218, 19.083], [2.877, 8.782, 18.145], [9.566, 6.234, 14.004], [4.1, 4.058, 16.678], [6.142, 1.831, 20.14], [2.558, 2.082, 17.68], [7.804, 3.022, 17.856], [1.882, 2.88, 14.376], [3.09, 7.143, 11.241], [1.77, 7.573, 16.286], [9.279, 9.751, 20.717], [6.3, 7.086, 19.787], [10.163, 3.934, 13.174], [5.902, 6.606, 12.299], [4.704, 2.804, 14.507], [7.5, 9.164, 16.125], [4.786, 8.95, 16.472], [6.32, 6.914, 16.242], [7.893, 1.748, 22.089], [8.074, 0.118, 14.138], [2.999, 8.96, 14.502], [5.684, 2.163, 10.782], [2.52, 5.481, 15.212]]}, "run_times": ["melt and quench of 2 cells with the learned potential PET-MAD, 64 runs (168 atoms): 2,013 to 5,289 s each on 4 vCPUs (AMD EPYC, Intel Xeon).", "r²SCAN relaxation, 127 runs (168 atoms): 137 to 1,746 s each on 16 vCPUs (AMD EPYC, Intel Xeon).", "HSE06 single point, 4 runs (168 atoms): 495 to 1,125 s each on 16 vCPUs (AMD EPYC, Intel Xeon).", "r²SCAN relaxation (168 atoms): 643 s on 16 vCPUs (AMD EPYC)."]}